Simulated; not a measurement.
{"formula": "Hf2Pt2GaBi", "space_group": "I-42d", "property": "refractive index and optical absorption", "method": {"name": "r²SCAN with spin–orbit coupling, by independent particles, with the shift that would give HSE06's gap without the coupling, and without excitons, local fields or phonons", "program": "dft", "known_error": "In our tests it missed 15 measured gaps of compounds of Tl, Pb or Bi by 0.4 eV on average, mostly too low, and eight refractive indices were 4% too high."}, "notes": ["Each transition is smeared by 0.1 eV, which limits how well an onset is placed.", "The onsets share the error of HSE06's gap. In our tests on nine compounds of Pd, Pt or Ir without moments, none an oxide, fluoride or chloride, HSE06 missed the measured gap by 0.3 eV on average, either way.", "The remaining notes are on the crystal's structure and ground state.", "In an intermetallic compound, boride, carbide or silicide of a transition metal, the gap in r²SCAN can be too wide as well as too narrow.", "With spin–orbit coupling a gap in r²SCAN is usually too narrow, so it needn't be nearer the real one than the gap without."], "structure": {"cell": {"a": 6.331, "c": 12.597}, "sites": [["Hf", "8c", 0, 0, 0.244], ["Pt", "8d", 0.2352, 0.25, 0.125], ["Ga", "4a", 0, 0, 0], ["Bi", "4b", 0, 0, 0.5]], "relaxed_in": "r²SCAN", "starting_structure": "a calculated one from the Open Quantum Materials Database"}, "values": {"refractive_index_at_long_wavelengths": 4.09, "electronic_permittivity": 16.8, "refractive_index_at_589_nm": 5.23, "refractive_index_at_589_nm_by_polarisation": {"across c": 5.2, "along c": 5.29}, "birefringence_at_long_wavelengths": 0.004, "birefringence_at_589_nm": 0.093, "abbe_number": null, "onset_of_direct_absorption_at_1_per_μm_eV": 1.35, "onset_above_band_gap_eV": 0.37, "onset_of_direct_absorption_at_10_per_μm_eV": 1.77, "direct_absorption_at_589_nm_per_μm": 20, "efficiency_of_an_ideal_solar_cell_0.5_μm_thick_by_direct_absorption_percent": 22.3}, "ground_state": {"method": "r²SCAN", "program": "dft", "energy_above_hull_meV_per_atom": 9, "magnetic_order": "none"}, "notes_on_the_results": {"notes": ["Every transition is moved up by 0.15 eV, which without the coupling would make the least direct gap 1.10 eV, as in HSE06. The coupling narrows r²SCAN's least direct gap by 0.11 eV, to 0.83 eV, which the shift makes 0.99 eV. It narrows r²SCAN's band gap by 0.11 eV, and the same change turns the 1.10 eV in HSE06 into 0.99 eV.", "Direct absorption that is under 1 per μm, but can still matter in a thick piece, begins at the least direct gap of 0.99 eV.", "The polarisations' onsets lie close together: their spread, from where one reaches 1 per μm to where all do, is 0.01 eV.", "Up to 8 eV, the mean ε₂, smoothed by 0.1 eV, has a peak of 23 at 2.8 eV.", "Light of 589 nm lies above the direct gap, so the index there is the real part of a complex one, which we haven't tested and which can change fast with the wavelength. The mean index doesn't rise from 656 nm to 486, where it is 5.04 and 5.03, so it has no Abbe number.", "Sunlight (AM1.5G) offers 48.9 mA/cm² above the band gap of 0.99 eV, of which a film 500 nm thick on a mirror, with no reflection at its front, absorbs 35.1. With only the radiative loss of a perfect absorber with that gap, a film's efficiency would be 22.3%.", "Without the coupling, by the same functional and shift, absorption would reach 1 per μm at 1.46 eV, which is 0.36 eV above its band gap of 1.10 eV; at 589 nm the absorption would be 19 per μm and the index 5.27; a film's efficiency would be 23.0%."]}, "run_times": {"this_property": ["r²SCAN single point (12 atoms, 36 k-points): 12 s on 4 vCPUs (Intel Xeon).", "HSE06 single point with band energies (12 atoms, 75 k-points, bands at 4 k-points): 86 s on 16 vCPUs (Intel Xeon).", "r²SCAN+SOC single point with band energies (12 atoms, 75 k-points, with a search for the band edges over many further k-points): 30 s on 16 vCPUs (AMD EPYC).", "r²SCAN+SOC single point with independent-particle optics (12 atoms, 147 k-points, 3,969-point k-mesh for the optics, 410 bands): 21 min on 16 vCPUs (AMD EPYC).", "r²SCAN single point with independent-particle optics (12 atoms, 147 k-points, 3,969-point k-mesh for the optics, 205 bands): 2.7 min on 16 vCPUs (AMD EPYC).", "r²SCAN single point with independent-particle optics (12 atoms, 147 k-points, 205 bands, k·p interpolation between the k-points): 2.1 min on 4 vCPUs (AMD EPYC).", "Together these used 6.9 vCPU-hours."]}}